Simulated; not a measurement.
{"material": "amorphous SiO₂/largely crystalline HfO₂ with an oxide layer of 50% Dy and 50% Ta", "family": "dipole layers between amorphous silica and largely crystalline hafnia", "design": {"dopant": "Ta", "codopant": "Dy", "share": 50}, "added_cations_1e14_per_cm2": {"Dy": 3.63, "Ta": 3.63}, "method": "Learned potentials made this structure. NEP89 quenched the two films, and PET-MAD relaxed them, and then, with every mass set to 25 u, melted the middle of the stack at 5000 K, held it at 3200 K for 4.5 ps, cooled it to 1400 K in 9 ps and then to 100 K, and relaxed it. r²SCAN in our DFT code at 500 eV (PAW, Γ point, dipole correction) then relaxed it for up to 12 steps, towards 0.12 eV/Å. Atoms tagged 0 stayed where the potentials put them, and those tagged 2 moved as one body. The undoped stacks' and crystalline oxides' values were calculated beforehand in our DFT code, with the same PAW files. A threshold shift is the vacuum step of a blank, which is the same stack with a layer of HfO₂, less this stack's. The learned potential is poor for open 4f shells, so it melted Y in place of Dy, and only the DFT relaxation tells the two apart. There Dy is trivalent, with its 4f electrons held in the core, so their levels are left out of the gap.", "check_against_measurements": "This method missed its check: for six elements, differences between mean shifts were 0.32 V off, where 0.25 was allowed and predicting no change gives 0.44. That supports a large change's direction, and not its size. The other quantities are unchecked. Measured with Dy alone, in other stacks: about −0.25 V from a 1 nm cap, of which an unknown share reached the interface (Van Elshocht et al., Journal of Vacuum Science and Technology B 27, 209, 2009).", "limits": "There is no silicon channel, gate metal or fixed charge, and the layer was put at the interface by hand. The potentials have no explicit long-range electrostatics. PET-MAD's energies favour large dipoles more than r²SCAN's do, so it probably exaggerates differences between layers. The slab's free faces can set its gap. The melt's height is fixed by an assumed volume for each oxide, which the added thickness mostly repeats.", "note": "This is one small glass. Its step scatters from glass to glass by 0.6 to 1.2 V, depending on the layer, so only the mean of many is a prediction. A state's shares are as our DFT code divides it among the atoms, and another division would give other shares.", "caution": "Some of these results are doubtful; see the notes after them.", "zero_of_the_shifts": "The blank only adds HfO₂ to HfO₂, which should shift nothing, yet its vacuum step lies 0.26 ± 0.05 V from that of the stack with no layer, for an unknown cause. So the zero of these shifts is unsure by about that much, and those from the blank were mostly more negative than the measured ones. This layer's mean shift is negative from the blank and positive from the stack with no layer, so the calculation doesn't show which way it moves a threshold.", "threshold_shift_of_all_cells_V": {"mean": -0.116, "standard_error": 0.074, "cells": 128, "mean_from_the_stack_with_no_layer": 0.149}, "r2SCAN": {"vacuum_step_hafnia_less_silica_eV": -1.004, "slab_gap_eV": 3.972, "highest_filled_state_shares": {"O": 0.94, "Si": 0.0, "Hf": 0.04, "Dy": 0.01, "Ta": 0.01}, "lowest_empty_state_shares": {"O": 0.37, "Si": 0.0, "Hf": 0.1, "Dy": 0.02, "Ta": 0.51}, "threshold_shift_V": -0.636, "largest_force_left_eV_per_angstrom": 0.115, "dopants": {"Dy": {"effective_coordination_number": 5.18, "oxygen_bond_angstrom": 2.248, "share_of_its_oxygens_on_Si": 0.24, "share_of_its_oxygens_on_Hf": 0.57}, "Ta": {"effective_coordination_number": 4.54, "oxygen_bond_angstrom": 1.909, "share_of_its_oxygens_on_Si": 0.18, "share_of_its_oxygens_on_Hf": 0.41}}, "Si_O_Si_bridges": 45, "oxygens_on_one_Si": 6, "O_O_bonds": 0}, "HSE06_on_that_structure": {"vacuum_step_hafnia_less_silica_eV": -1.143, "slab_gap_eV": 5.008}, "structure_from_the_learned_potentials": {"cell_angstrom": [10.5, 10.5, 29.0], "elements": "O O Si O Si O Si O O O O Si O Si O O Si O O O O O O Si O O O O Si O O O Si Si Si O O Si O O Si O Si O O Si Si O O Si O Si Si O Si Si O O O O O O O O O O O Si O O Si Si O O Hf Hf O O O Hf Hf O O O O Hf Hf O Hf O Hf Hf O O O O O O O Hf Hf O O O O O O O O O Hf Hf O O O Hf Hf O O Hf O Hf O O O O Hf O Hf Hf O Hf Hf O O O O O Hf O Hf O O O Dy Ta O O O O O O Dy Ta Dy O Ta Ta O O O O O Dy O O O O", "tags": "000011001110110101010000001100001000010110110011101011110100011001001010111221221112122122212111212211112111122112121222212221112221122212121221111111111111111111111111", "positions_angstrom": [[2.664, 7.051, 7.278], [5.564, 3.476, 7.75], [6.219, 0.589, 6.78], [2.446, 10.055, 8.69], [4.342, 3.832, 11.613], [5.024, 8.846, 14.145], [6.163, 3.412, 6.249], [1.375, 8.033, 5.246], [8.363, 10.375, 9.799], [6.776, 6.598, 9.966], [8.703, 8.946, 11.921], [8.824, 4.387, 7.067], [2.692, 3.844, 11.829], [5.579, 1.086, 12.011], [7.292, 1.156, 7.892], [0.881, 5.267, 10.416], [5.41, 6.345, 5.756], [4.17, 6.954, 9.696], [6.736, 7.254, 5.446], [0.263, 9.662, 10.127], [0.376, 8.959, 7.497], [8.032, 5.595, 7.747], [9.531, 3.603, 8.308], [0.558, 3.048, 8.33], [3.46, 4.846, 8.328], [6.916, 9.828, 6.045], [10.018, 5.157, 18.429], [6.123, 1.099, 10.461], [0.179, 8.973, 5.899], [4.008, 6.889, 5.062], [3.392, 2.081, 8.35], [5.607, 4.732, 5.432], [1.262, 3.842, 11.024], [7.649, 8.38, 6.237], [3.836, 6.4, 8.205], [9.908, 4.815, 5.927], [5.872, 1.86, 5.783], [9.427, 10.0, 10.964], [5.21, 6.528, 7.354], [1.429, 7.597, 9.473], [9.237, 2.277, 11.903], [7.77, 8.082, 7.848], [5.358, 6.672, 10.774], [9.372, 6.87, 9.705], [9.162, 8.438, 5.6], [3.307, 0.58, 7.727], [7.978, 6.804, 8.845], [9.868, 0.786, 11.864], [8.525, 2.541, 13.299], [0.934, 4.253, 5.821], [0.104, 3.306, 12.048], [4.21, 3.451, 8.614], [7.508, 1.21, 9.58], [4.389, 10.451, 12.049], [1.147, 9.103, 8.906], [4.321, 8.944, 12.642], [0.987, 2.714, 5.2], [4.671, 3.408, 10.121], [1.383, 4.032, 7.351], [1.86, 5.415, 5.188], [4.829, 0.07, 7.476], [1.22, 2.832, 9.774], [8.353, 2.381, 10.482], [2.594, 0.757, 6.272], [7.766, 3.491, 6.268], [6.635, 0.54, 13.131], [0.278, 0.039, 5.392], [2.464, 6.873, 5.658], [5.392, 7.958, 11.816], [0.528, 1.597, 7.581], [0.358, 6.798, 10.391], [1.073, 1.298, 6.051], [7.641, 5.184, 17.885], [2.362, 3.46, 19.871], [8.59, 5.125, 19.842], [2.41, 8.74, 23.518], [0.94, 8.743, 22.124], [7.53, 0.035, 20.085], [8.91, 8.751, 21.917], [2.412, 1.738, 23.517], [8.526, 8.719, 19.844], [4.918, 10.498, 20.263], [5.564, 2.592, 15.953], [1.264, 10.491, 23.938], [10.022, 10.442, 20.253], [2.411, 5.236, 23.515], [10.328, 3.489, 22.402], [10.057, 3.488, 20.295], [7.665, 5.241, 23.502], [3.709, 6.989, 23.887], [5.074, 6.99, 22.412], [3.54, 1.862, 19.797], [3.708, 10.489, 23.893], [7.537, 3.38, 19.642], [5.176, 5.002, 18.163], [2.797, 2.882, 15.087], [8.911, 1.74, 21.92], [2.399, 1.978, 17.771], [0.943, 5.239, 22.119], [5.072, 10.49, 22.414], [3.826, 5.116, 19.681], [1.96, 8.423, 18.729], [4.378, 9.401, 17.877], [4.458, 7.056, 20.117], [3.656, 8.744, 21.932], [10.216, 1.866, 18.359], [10.083, 7.043, 20.262], [4.902, 1.822, 18.229], [9.664, 5.16, 14.462], [6.186, 8.741, 22.118], [5.075, 3.489, 22.411], [6.137, 0.091, 18.62], [6.988, 8.816, 18.27], [6.188, 1.738, 22.125], [0.477, 3.966, 16.479], [10.33, 6.99, 22.4], [3.56, 8.932, 19.772], [8.961, 6.993, 23.87], [6.518, 10.488, 23.936], [7.663, 8.742, 23.503], [8.914, 5.242, 21.917], [6.557, 6.87, 17.764], [1.264, 3.49, 23.938], [8.96, 10.493, 23.88], [3.66, 1.737, 21.931], [0.086, 6.959, 16.597], [0.865, 3.537, 18.46], [2.433, 0.167, 19.918], [7.666, 1.739, 23.508], [10.326, 10.493, 22.405], [3.708, 3.486, 23.887], [0.675, 6.933, 18.507], [8.79, 1.71, 19.766], [6.188, 5.241, 22.117], [6.519, 3.494, 23.933], [1.267, 6.988, 23.933], [3.9, 0.249, 15.686], [8.959, 3.492, 23.873], [9.23, 5.202, 16.309], [3.66, 5.236, 21.931], [6.576, 3.388, 17.727], [0.942, 1.741, 22.122], [6.52, 6.992, 23.931], [7.507, 6.888, 19.77], [0.835, 10.472, 18.424], [9.587, 8.696, 16.129], [4.838, 3.452, 20.36], [7.468, 1.438, 17.915], [5.017, 2.594, 12.452], [2.811, 8.435, 12.666], [0.463, 7.285, 11.93], [1.882, 5.859, 13.902], [7.407, 8.959, 13.54], [4.076, 8.786, 15.938], [7.54, 1.723, 15.008], [8.168, 9.891, 15.334], [1.352, 7.546, 13.604], [3.758, 1.98, 16.32], [8.005, 7.151, 16.306], [2.135, 5.565, 18.612], [4.987, 5.348, 11.713], [5.103, 7.314, 16.41], [8.012, 3.471, 16.219], [0.92, 3.979, 14.361], [2.479, 8.189, 15.315], [9.704, 8.713, 18.207], [10.215, 8.212, 14.356], [0.338, 10.004, 16.324]]}, "structure_after_r2SCAN": {"cell_angstrom": [10.5, 10.5, 29.0], "elements": "O O Si O Si O Si O O O O Si O Si O O Si O O O O O O Si O O O O Si O O O Si Si Si O O Si O O Si O Si O O Si Si O O Si O Si Si O Si Si O O O O O O O O O O O Si O O Si Si O O Hf Hf O O O Hf Hf O O O O Hf Hf O Hf O Hf Hf O O O O O O O Hf Hf O O O O O O O O O Hf Hf O O O Hf Hf O O Hf O Hf O O O O Hf O Hf Hf O Hf Hf O O O O O Hf O Hf O O O Dy Ta O O O O O O Dy Ta Dy O Ta Ta O O O O O Dy O O O O", "tags": "000011001110110101010000001100001000010110110011101011110100011001001010111221221112122122212111212211112111122112121222212221112221122212121221111111111111111111111111", "positions_angstrom": [[2.664, 7.051, 7.278], [5.564, 3.476, 7.75], [6.219, 0.589, 6.78], [2.446, 10.055, 8.69], [4.32, 3.943, 11.606], [4.916, 9.102, 13.957], [6.163, 3.412, 6.249], [1.375, 8.033, 5.246], [8.32, 10.405, 9.784], [6.757, 6.612, 9.944], [8.571, 8.975, 11.883], [8.824, 4.387, 7.067], [2.665, 3.985, 11.785], [5.537, 1.208, 11.923], [7.292, 1.156, 7.892], [0.853, 5.272, 10.285], [5.41, 6.345, 5.756], [4.147, 6.984, 9.678], [6.736, 7.254, 5.446], [0.211, 9.702, 10.127], [0.376, 8.959, 7.497], [8.032, 5.595, 7.747], [9.531, 3.603, 8.308], [0.558, 3.048, 8.33], [3.46, 4.846, 8.328], [6.916, 9.828, 6.045], [9.903, 5.705, 18.028], [6.114, 1.249, 10.393], [0.179, 8.973, 5.899], [4.008, 6.889, 5.062], [3.392, 2.081, 8.35], [5.607, 4.732, 5.432], [1.275, 3.881, 10.935], [7.649, 8.38, 6.237], [3.836, 6.4, 8.205], [9.908, 4.815, 5.927], [5.872, 1.86, 5.783], [9.354, 10.02, 10.969], [5.21, 6.528, 7.354], [1.415, 7.634, 9.45], [9.223, 2.352, 11.803], [7.77, 8.082, 7.848], [5.346, 6.741, 10.748], [9.352, 6.88, 9.658], [9.162, 8.438, 5.6], [3.307, 0.58, 7.727], [7.957, 6.805, 8.834], [9.775, 0.832, 11.859], [8.485, 2.801, 13.129], [0.934, 4.253, 5.821], [0.112, 3.348, 11.943], [4.21, 3.451, 8.614], [7.511, 1.257, 9.546], [4.33, 10.594, 11.838], [1.12, 9.142, 8.919], [4.26, 9.095, 12.436], [0.987, 2.714, 5.2], [4.644, 3.483, 10.125], [1.383, 4.032, 7.351], [1.86, 5.415, 5.188], [4.829, 0.07, 7.476], [1.265, 2.814, 9.743], [8.39, 2.434, 10.37], [2.594, 0.757, 6.272], [7.766, 3.491, 6.268], [6.574, 0.682, 13.045], [0.278, 0.039, 5.392], [2.464, 6.873, 5.658], [5.358, 8.073, 11.717], [0.528, 1.597, 7.581], [0.333, 6.804, 10.315], [1.073, 1.298, 6.051], [7.543, 5.768, 17.442], [2.23, 4.008, 19.466], [8.452, 5.689, 19.41], [2.255, 9.302, 23.096], [0.784, 9.305, 21.702], [7.402, 0.599, 19.662], [8.755, 9.314, 21.495], [2.257, 2.3, 23.095], [8.426, 9.296, 19.415], [4.802, 11.052, 19.852], [5.442, 3.073, 15.567], [1.109, 11.054, 23.516], [9.887, 10.997, 19.835], [2.256, 5.798, 23.093], [10.172, 4.052, 21.98], [9.915, 4.041, 19.874], [7.509, 5.804, 23.08], [3.554, 7.551, 23.465], [4.919, 7.553, 21.99], [3.411, 2.406, 19.396], [3.553, 11.052, 23.47], [7.418, 3.929, 19.176], [5.068, 5.503, 17.761], [2.708, 3.352, 14.781], [8.756, 2.303, 21.498], [2.282, 2.438, 17.416], [0.788, 5.801, 21.697], [4.917, 11.053, 21.992], [3.709, 5.667, 19.254], [1.872, 8.963, 18.295], [4.277, 9.993, 17.522], [4.323, 7.601, 19.721], [3.501, 9.307, 21.509], [10.085, 2.406, 17.959], [9.958, 7.614, 19.837], [4.787, 2.37, 17.833], [9.657, 5.701, 14.036], [6.031, 9.304, 21.696], [4.92, 4.052, 21.989], [6.026, 0.642, 18.205], [6.926, 9.395, 17.801], [6.033, 2.301, 21.703], [0.286, 4.431, 16.109], [10.174, 7.553, 21.978], [3.441, 9.482, 19.383], [8.806, 7.556, 23.448], [6.363, 11.051, 23.514], [7.508, 9.304, 23.081], [8.759, 5.805, 21.494], [6.496, 7.457, 17.286], [1.109, 4.053, 23.516], [8.804, 11.056, 23.458], [3.505, 2.3, 21.509], [-0.093, 7.476, 16.229], [0.723, 4.083, 18.094], [2.313, 0.7, 19.573], [7.511, 2.302, 23.085], [10.171, 11.056, 21.982], [3.553, 4.048, 23.465], [0.569, 7.471, 18.108], [8.656, 2.262, 19.347], [6.033, 5.804, 21.695], [6.364, 4.056, 23.51], [1.111, 7.55, 23.511], [3.812, 0.7, 15.258], [8.804, 4.054, 23.451], [9.115, 5.709, 15.857], [3.505, 5.799, 21.509], [6.447, 3.963, 17.285], [0.787, 2.304, 21.7], [6.365, 7.555, 23.509], [7.4, 7.465, 19.311], [0.765, 11.046, 18.064], [9.649, 9.336, 15.751], [4.7, 4.002, 19.939], [7.34, 1.963, 17.424], [4.977, 2.697, 12.435], [2.752, 8.566, 12.428], [0.401, 7.296, 11.837], [1.93, 6.155, 13.899], [7.336, 9.046, 13.583], [3.895, 9.256, 15.658], [7.4, 2.083, 14.794], [8.164, 10.4, 15.114], [1.297, 7.774, 13.444], [3.67, 2.412, 15.967], [7.76, 7.7, 15.648], [2.014, 6.1, 18.185], [4.982, 5.444, 11.713], [4.842, 7.772, 16.229], [7.861, 4.031, 15.782], [0.823, 4.323, 14.054], [2.298, 8.638, 15.085], [9.648, 9.3, 17.793], [10.213, 8.747, 14.026], [0.397, 10.628, 15.92]]}, "notes_on_the_results": {"known_limit": "Where our DFT code holds a lanthanide's 4f shell in the core, it uses pslibrary's PAW files with an added f projector. That projector was set by agreement with VASP, so a repeat in VASP isn't wholly independent. "}, "run_times": ["melt and quench of 2 cells with the learned potential PET-MAD, 64 runs (168 atoms): 2,017 to 6,355 s each on 4 vCPUs (AMD EPYC, Intel Xeon).", "r²SCAN relaxation in our DFT code, 128 runs (168 atoms): 111 to 1,017 s each on 16 vCPUs (AMD EPYC, Intel Xeon).", "HSE06 single point in our DFT code, 4 runs (168 atoms): 610 to 1,222 s each on 16 vCPUs (AMD EPYC, Intel Xeon)."]}